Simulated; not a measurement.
{"formula": "SrMgZn2", "space_group": "Pnma", "property": "plasma frequency and Fermi velocity", "method": {"name": "r²SCAN", "program": "The DFT code and BoltzTraP2 26.3.1", "known_error": "In our tests on 28 metals, its plasma frequencies missed the measured ones by 13% in the median and were mostly too high, most of all in the magnets Fe and FeSn, at 1.7 and 2.6 times the measured."}, "notes": ["BoltzTraP2 interpolated the bands from 1664 irreducible k-points. The sums over the Fermi surface are at 300 K, without spin–orbit coupling. The plasma frequency is Drude's, unscreened. All electrons are taken to have one mean free path λ, which isn't calculated. Correlations that make electrons heavier are left out."], "structure": {"cell": {"a": 8.244, "b": 4.321, "c": 11.124}, "sites": [["Sr", "4c", 0.1422, 0.25, 0.1368], ["Mg", "4c", 0.4943, 0.25, 0.8956], ["Zn", "4c", 0.1668, 0.25, 0.8256], ["Zn", "4c", 0.2352, 0.25, 0.4239]], "relaxed_in": "r²SCAN", "starting_structure": "a calculated one from the Alexandria database"}, "values": {"plasma_frequency_eV": 3.96, "rms_fermi_velocity_1e5_m_per_s": 4.93, "resistivity_times_mean_free_path_1e-16_ohm_m2": 17.3, "lowest_plasma_frequency_eV": 3.21, "highest_plasma_frequency_eV": 5.08, "resistivity_times_mean_free_path_along_best_axis_1e-16_ohm_m2": 11.7, "resistivity_times_mean_free_path_along_worst_axis_1e-16_ohm_m2": 24.4}, "ground_state": {"method": "r²SCAN", "program": "dft", "energy_above_hull_meV_per_atom": 13, "magnetic_order": "none"}, "notes_on_the_results": {"notes": ["The plasma frequency is 5.08 eV along b, 3.32 along a and 3.21 along c, with a root mean square of 3.96. On their own k-mesh, these sums have 0.61 states per eV and atom at the Fermi level.", "The resistivity times λ is 11.7 × 10⁻¹⁶ Ω m² along b, 21.0 along a and 24.4 along c, with a harmonic mean of 17.3."]}, "run_times": {"this_property": ["r²SCAN single point with band energies, 9 runs (16 atoms, 120 k-points): from 11 s (bands at 46 k-points) to 93 s (bands at 1,664 k-points) on 16 vCPUs (AMD EPYC), summing to 5.3 min.", "BoltzTraP2, band interpolation and Boltzmann transport, 5 runs (16 atoms): from 4 s (10 bands, 46 irreducible k-points) to 22 s (12 bands, 1,664 irreducible k-points) on 4 vCPUs (AMD EPYC), summing to 46 s.", "Together these used 88 vCPU-minutes."]}}